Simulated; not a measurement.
{"formula": "LiI", "space_group": "P6_3/mmc", "property": "refractive index and optical absorption", "method": {"name": "r²SCAN+rVV10 by independent particles, moved to HSE06's gap, without excitons, local fields, phonons or spin–orbit coupling", "program": "dft", "known_error": "In our tests on 54 crystals with direct gaps over 1.2 eV, it missed the refractive index measured below the gap by 3% on average, while Abbe numbers were about a quarter too high, and absorption near the edge was often only half the measured."}, "notes": ["The onsets rest on HSE06's gap, which is too narrow in such halides, and leave out excitons, which lower a real edge and so take back part of that error. In our tests on five, that gap lay from 1.5 eV under the measured edge of absorption to 0.3 above it.", "The remaining notes are on the crystal's structure and ground state.", "The gap of a halide in r²SCAN+rVV10 is typically 25 to 35% too narrow, by our tests.", "With spin–orbit coupling a gap in r²SCAN+rVV10 is usually too narrow, so it needn't be nearer the real one than the gap without."], "caution": "Some of these results are doubtful; see the notes after them.", "structure": {"cell": {"a": 4.195, "c": 6.93}, "sites": [["Li", "2a", 0, 0, 0], ["I", "2c", "1/3", "2/3", 0.25]], "relaxed_in": "r²SCAN+rVV10", "starting_structure": "a calculated one from the Materials Project"}, "values": {"refractive_index_at_long_wavelengths": 2.03, "electronic_permittivity": 4.13, "refractive_index_at_589_nm": 2.09, "refractive_index_at_589_nm_by_polarisation": {"across c": 2.09, "along c": 2.1}, "birefringence_at_long_wavelengths": 0.003, "birefringence_at_589_nm": 0.003, "abbe_number": 24, "onset_of_direct_absorption_at_1_per_μm_eV": 5.41, "onset_above_band_gap_eV": 0.04, "onset_of_direct_absorption_at_10_per_μm_eV": 5.79, "direct_absorption_at_589_nm_per_μm": 0, "efficiency_of_an_ideal_solar_cell_0.5_μm_thick_by_direct_absorption_percent": 0.0}, "measured": ["Measured on LiI (phase not stated): electronic permittivity 3.8 (4 K).", "Measured on LiI (Fm-3m): electronic permittivity 3.8.", "Measured on LiI (NaCl type, Fm-3m): refractive index 1.96 (single crystal, at 470 nm).", "Measured on LiI (Fm-3m): refractive index 1.955 (at 589 nm, 298 K).", "Measured on LiI (NaCl type, Fm-3m): refractive index 1.955 (at 589 nm, 291 K).", "Measured on LiI (Fm-3m): refractive index 1.955 (at 589.3 nm)."], "ground_state": {"method": "r²SCAN+rVV10", "program": "dft", "energy_above_hull_meV_per_atom": 0, "magnetic_order": "none"}, "notes_on_the_results": {"notes": ["Every transition is moved up by 0.21 eV, which makes the least direct gap 5.39 eV, as in HSE06. That is also its band gap, to within 0.02 eV.", "The transition across r²SCAN+rVV10's least direct gap, at Γ, is allowed: its Kane energy 2|p|²/m is 9.40 eV, as a mean over polarisations (14 across c and 0.00 along c). That is summed over the 2 transitions within about 0.03 eV of the lowest. Another strong transition lies only 0.05 eV higher, and isn't counted.", "The polarisations' onsets lie close together: their spread, from where one reaches 1 per μm to where all do, is 0.05 eV.", "Up to 12 eV, the mean ε₂, smoothed by 0.1 eV, has a peak of 11 at 7.2 eV.", "Spin–orbit coupling, which is left out, narrows the least direct gap by 0.38 eV, and may move the onsets by as much."]}, "run_times": {"this_property": ["HSE06 single point with band energies (4 atoms, 75 k-points, bands at 9 k-points): 8 s on 16 vCPUs (AMD EPYC).", "r²SCAN+rVV10 single point with independent-particle optics (4 atoms, 196 k-points, 40 bands, k·p interpolation between the k-points): 19 s on 4 vCPUs (AMD EPYC).", "r²SCAN+rVV10 single point with independent-particle optics (4 atoms, 196 k-points, 1 k-point for the optics, 12 empty bands): 7 s on 4 vCPUs (AMD EPYC).", "Together these used 3.9 vCPU-minutes."]}}